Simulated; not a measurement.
{"formula": "Ti4Nb4Ir", "space_group": "I4/mmm", "property": "Bader charges", "method": {"name": "r²SCAN, with Bader's analysis of the density", "program": "our DFT code", "known_error": "In our tests on over 100 crystals, our DFT code's and VASP's mean charges of an element differed by 0.01 e in the median, and by about 0.3 e at most, in perchlorates, where our DFT code's match a calculation with all the electrons."}, "notes": ["A Bader charge is not an oxidation state: in a salt it's usually smaller, and in an alloy it also counts how the atoms share the space.", "Our own script averages the atoms' charges, and gives any maximum of the density on a bond between two like atoms of a non-metal or metalloid to those atoms.", "Electrons between the atoms, as in an electride, count as an atom's unless the density has a maximum there.", "The values leave out spin–orbit coupling."], "structure": {"cell": {"a": 9.758, "c": 3.184}, "sites": [["Ti", "8h", 0.3414, 0.3414, 0], ["Nb", "8i", 0.3341, 0, 0], ["Ir", "2a", 0, 0, 0]], "relaxed_in": "r²SCAN", "starting_structure": "a calculated one from the Alexandria database"}, "values": {"mean_charges_e": {"Ti": 0.95, "Nb": -0.4, "Ir": -2.2}, "mean_basin_volumes_Å3": {"Ti": 12.0, "Nb": 19.7, "Ir": 24.6}}, "ground_state": {"method": "r²SCAN", "program": "our DFT code", "energy_above_hull_meV_per_atom": 41, "magnetic_order": "none"}, "run_times": {"this_property": ["Our DFT code, r²SCAN single point with Bader charges (9 atoms, 648 k-points): 28 s on 4 vCPUs (AMD EPYC)."]}}